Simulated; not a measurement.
{"material": "amorphous Ti₆₀Ta₂₀Zr₂₀", "nominal_atomic_percent": {"Ta": 20.0, "Ti": 60.0, "Zr": 20.0}, "how_its_cells_were_made": "The learned potential PET-MAD-S 1.6 cooled 6 melts of about 100 atoms (starting temperature 1800 to 2000 K) at 16 to 130 K/ps, with its pressure corrected to DFT's, to 45% of their starting temperature, and then to 300 K in a few ps. VASP, in r²SCAN at one k-point, without spin, then relaxed each glass's atoms and volume at 0 K. So fast a quench leaves more disorder than a real glass has, and the composition may really crystallise or unmix.", "cell": "Number 2 of 3. One cell's values scatter about the glass's.", "atoms_in_the_cell": {"Ta": 20, "Ti": 60, "Zr": 20}, "structure": {"method": "A learned potential's quench, relaxed in r²SCAN by VASP.", "cubic_cell_side_angstrom": 12.327, "positions_angstrom": {"Ta": [[9.76, 7.04, 7.78], [11.81, 10.57, 5.72], [5.05, 1.26, 4.4], [11.29, 5.83, 3.96], [3.73, 3.83, 4.33], [5.65, 7.17, 0.22], [0.56, 0.99, 6.15], [12.12, 10.22, 10.61], [7.34, 2.02, 1.46], [7.05, 6.67, 2.71], [7.3, 9.61, 1.87], [8.4, 12.31, 7.97], [11.85, 8.73, 7.98], [10.37, 8.11, 5.32], [4.7, 10.97, 3.33], [3.01, 2.24, 6.51], [5.02, 6.69, 7.75], [9.98, 10.55, 3.36], [1.04, 11.27, 3.67], [6.48, 4.56, 0.81]], "Ti": [[7.64, 7.37, 9.47], [1.32, 5.62, 11.82], [1.37, 10.47, 8.27], [10.22, 3.33, 4.56], [7.37, 12.18, 3.41], [3.91, 10.54, 8.37], [2.96, 7.44, 0.34], [0.69, 8.88, 0.54], [9.55, 7.8, 2.7], [2.63, 4.98, 7.24], [1.12, 2.05, 0.85], [4.02, 4.62, 11.93], [11.58, 3.7, 2.09], [2.53, 9.26, 2.56], [7.42, 9.07, 4.34], [3.22, 5.83, 9.79], [10.24, 11.91, 10.87], [9.05, 4.63, 2.21], [5.84, 12.12, 0.82], [10.95, 4.8, 6.79], [4.2, 3.12, 9.07], [5.66, 6.19, 5.04], [8.02, 4.96, 7.21], [6.3, 11.42, 5.75], [2.57, 7.86, 7.65], [8.61, 5.75, 4.82], [1.91, 4.15, 2.02], [4.58, 9.77, 0.68], [12.11, 8.79, 3.23], [1.45, 8.06, 10.14], [10.53, 1.69, 0.3], [0.45, 6.81, 6.17], [0.25, 5.67, 9.05], [9.42, 9.69, 9.17], [9.7, 4.93, 9.43], [5.89, 2.45, 11.34], [10.31, 2.17, 6.98], [1.36, 6.68, 2.76], [5.28, 11.49, 10.32], [6.64, 3.83, 3.61], [5.32, 0.77, 7.85], [11.72, 3.94, 11.51], [0.65, 2.98, 8.13], [4.88, 8.24, 3.23], [2.77, 11.97, 1.49], [10.53, 2.3, 9.67], [3.0, 6.68, 5.1], [1.8, 9.07, 5.25], [9.02, 10.21, 6.36], [2.28, 1.59, 3.71], [9.77, 0.24, 5.21], [4.68, 8.85, 5.94], [1.95, 3.29, 10.6], [2.51, 0.61, 8.61], [2.46, 10.5, 11.19], [11.89, 1.18, 3.48], [9.4, 1.76, 2.86], [8.83, 11.91, 1.15], [7.39, 7.63, 6.57], [10.15, 9.49, 0.5]], "Zr": [[7.79, 0.52, 10.82], [12.08, 11.61, 1.09], [4.66, 8.38, 10.16], [6.3, 5.1, 10.03], [3.47, 0.95, 11.36], [10.82, 7.5, 10.53], [0.83, 3.86, 5.07], [4.39, 2.37, 1.67], [8.44, 6.86, 12.3], [4.22, 5.68, 2.33], [0.52, 0.77, 10.71], [6.63, 9.93, 8.21], [7.68, 2.04, 5.59], [8.79, 3.7, 11.69], [3.13, 11.67, 5.87], [7.4, 9.79, 11.39], [11.35, 6.43, 0.88], [11.26, 12.0, 8.19], [5.45, 3.86, 6.68], [7.59, 2.65, 8.71]]}}, "density": {"method": "The volume that VASP's r²SCAN gave after the learned potential's quench.", "known_error": "Against 31 measured amorphous metals it was 3% high on average, and its root-mean-square error in a change was 9%.", "g_per_cm3": 7.37}, "resistivity": {"method": "Calculated by the Kubo–Greenwood formula, in r²SCAN without spin, by our plane-wave PAW DFT code, at 500 eV on a shifted 3×3×3 mesh. The formula's delta function is broadened to a half-width of 0.1 eV at 1/e of its height. The conductivity is averaged over the axes. The structure is VASP's relaxed one, with no thermal motion, so the temperature enters only by the Fermi function. Spin–orbit coupling, localisation beyond the cell, and a real sample's impurities, voids and surfaces are left out.", "known_error": "It narrowly missed our bar on 93 measured amorphous metals with under 40% of Mn, Fe and Co. It was about 10% low on average, and the root-mean-square error of the logarithm was 26% (32% among films), against 53% for one constant. By a split made afterwards, the 71 that are based on transition metals give 21% against 28%, with 83% of clearly different pairs in the right order, where our bar is 85%. All ten that measure over 300 µΩ cm came out at 0.4 to 0.7 of that. Only one of the 93 held nitrogen, and none was a boride or phosphide of an early transition metal.", "cautions": ["Some of these results are doubtful; see the notes after them."], "at_300_k_microohm_cm": 158.0, "at_other_broadenings_microohm_cm": {"0.05 eV": 169.0, "0.2 eV": 152.0, "0.4 eV": 148.0}, "notes_on_the_results": {"cautions": ["In this cell, Bragg reflections are stronger than in most of our glasses, and such partial order can lower the resistivity.", "In this cell, the program found no broadening at which the conductivity is level at 300 K.", "Among the checked alloys that were calculated at 100 to 200 µΩ cm, one constant did as well as this method (22%), so a small difference from another such alloy may not be real."]}}, "density_of_states": {"method": "Our sums over the same levels, in r²SCAN without spin, by our plane-wave PAW DFT code, each broadened by exp(−x²/s²) with s = 0.15 eV, and counting both spins.", "known_error": "It wasn't checked against measurements. A measured Sommerfeld coefficient is larger than the bare one, by the electrons' coupling to vibrations and spins.", "at_the_fermi_level_per_ev_and_atom": 1.2}, "run_times": ["r²SCAN ground state and Kubo–Greenwood sums in our DFT code (100 atoms): 406 s on 16 vCPUs (AMD EPYC)."]}